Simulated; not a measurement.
{"formula": "Ga4SnSb2Se", "space_group": "I-42m", "property": "point defect", "of": {"defect": "Ga vacancy"}, "method": {"name": "r²SCAN+rVV10 supercell at one k-point, searched from several starting structures in PBEsol, corrected for its size, and set against HSE06's band edges", "program": "VASP 6.6.1, with our DFT code for the band edges and the permittivity, and pydefect 0.10.1 for the correction", "known_error": "This sort of defect wasn't checked systematically, but donors' levels deeper than 0.1 eV were 0.4 eV from measured ones on average, and anion vacancies' 0.6 eV; formation energies were 0.5 eV off for Schottky and Frenkel pairs, nearly all in halides, and a like calculation of neutral oxygen vacancies was 0.8 eV off."}, "notes": ["Each charge's spin was chosen at a k-point that splits degenerate levels, and in PBEsol unless another came close there, so a higher one may be the true one. Only the nearest neighbours are listed, so longer bonds may be left out.", "The remaining notes are on the crystal's structure and ground state.", "The ground state's two gaps alone don't show whether spin–orbit coupling has inverted the bands.", "With spin–orbit coupling a gap in r²SCAN+rVV10 is usually too narrow, unless the bands are inverted, so it needn't be nearer the real one than the gap without."], "caution": "Some of these results are doubtful; see the notes after them.", "structure": {"cell": {"a": 6.032, "c": 12.081}, "sites": [["Ga", "8i", 0.2473, 0.2473, 0.3778], ["Sn", "2a", 0, 0, 0], ["Sb", "4d", 0, 0.5, 0.25], ["Se", "2b", 0, 0, 0.5]], "relaxed_in": "r²SCAN+rVV10", "starting_structure": "a calculated one from the Alexandria database"}, "values": {"host_band_gap_eV": 0.67, "stable_charges": null, "transition_levels": [{"charges": "+1/-1", "above_valence_band_eV": null, "below_conduction_band_eV": null}, {"charges": "-1/-3", "above_valence_band_eV": null, "below_conduction_band_eV": null}], "formation_energy_with_fermi_level_at_valence_band_top_eV": {"+1": 1.92, "-1": 2.08, "-2": 2.68, "-3": 3.24}, "formation_energy_with_fermi_level_in_mid_gap_eV": 1.74, "growth_for_these_energies": {"favours_the_defect": "most", "chemical_potentials_from_elements_at_0_K_eV": {"Ga": 0.0}, "in_equilibrium_with": ["the phases into which the crystal would decompose, in its place", "elemental Ga"]}}, "ground_state": {"method": "r²SCAN+rVV10", "program": "our DFT code", "energy_above_hull_meV_per_atom": 47, "magnetic_order": "none"}, "notes_on_the_results": {"notes": ["Charges from +1 to −3 were calculated, in a supercell of 48 atoms whose images lie 11.3 Å apart. There, at one mean-value k-point, away from Γ, VASP relaxed 32 defect structures with PBEsol, and then, with r²SCAN+rVV10, the best at each charge that the defect held. A relaxation stops, often at its first step in the second functional, once it is predicted to gain under 4 meV more in the first or 8 meV in the second, and that gain is counted. One that runs out of steps may have up to 50 meV left. The size correction (after Kumagai and Oba) uses a static permittivity of 16.0 to 17.5 by axis, from our DFT code's perturbation theory with r²SCAN. That functional gives this crystal a direct gap of only 0.35 eV, so the permittivity is a rough one, from a coarse k-mesh that avoids the points of high symmetry.", "Aligned by the mean electrostatic potential, HSE06's valence-band top lies 0.12 eV below r²SCAN+rVV10's, and its conduction-band bottom 0.22 eV above r²SCAN+rVV10's, whose gap is 0.34 eV with the supercell's settings. These values leave out spin–orbit coupling, which narrows the ground state's gap by 0.12 eV. Unless it is said below, a deep level stays put while those edges move, so its depth changes by that edge's shift.", "At a charge of −3, its nearest Se (at first 2.57 Å away) moves by under 0.05 Å on average, its nearest Sn (at first 2.61 Å away) moves about 0.55 Å inwards, and its 2 nearest Sb (at first 2.63 Å away) move about 0.4 Å inwards. At a charge of −1, its nearest Se (at first 2.57 Å away) moves by under 0.05 Å on average, its nearest Sn (at first 2.61 Å away) moves about 0.35 Å inwards, and its 2 nearest Sb (at first 2.63 Å away) move about 0.35 Å inwards, and one Sb and one Sn have formed a bond of 3.23 Å. At a charge of +1, one Sb atom nearby moves 1.4 Å towards the site, and then has 1 Ga at 2.73 Å, 1 Sb at 2.90 Å and 1 Sn at 3.00 Å.", "These energies put the crystal 47 meV per atom above its competing phases of other formulas, so it is taken as level with them, which narrows the chemical potentials' range or fixes them.", "At a charge of −1 or above, the vacancy's holes can bond the anions around it in many ways. So further starting structures brought those anions together, or moved one towards the empty site. The most promising new structures, if any, were also relaxed in r²SCAN+rVV10, and count where it finds them clearly lower. A still lower one isn't ruled out. The spin isn't settled, since with two unpaired electrons the charge of −1 lies only about 0.15 eV higher than with none.", "This method gives each carrier all of its band edge's move from r²SCAN to HSE06, or none of it, though a carrier may really take a part. Carriers in a wide orbital are given all of it, which raises the calculated state by 0.3 eV at a charge of 0 and 0.1 eV at −2, and may be too much. So the energy at a charge of 0 turns on that, and isn't settled. That leaves the list of stable charges and the levels (+1/−1) and (−1/−3) unsettled.", "These numbers aren't settled, and are only for information. The charges that came out stable are +1, −1 and −3. Counted from the valence-band top, the runs put the level (+1/−1) at 0.08 eV and the level (−1/−3) at 0.58 eV.", "The remaining notes are on the crystal's structure and ground state.", "In r²SCAN+rVV10, a gap as narrow as this crystal's is often half the real one, or less."]}, "run_times": {"this_property": ["Our DFT code, r²SCAN single point, 2 runs (8 atoms): 7 s (75 k-points) and 12 s (200 k-points) on 4 vCPUs (AMD EPYC).", "Our DFT code, r²SCAN single point with band energies, 4 runs (8 atoms, 5×5×5 k-mesh): from 6 s (bands at 4 k-points) to 19 s (bands at 70 k-points) on 4 vCPUs, summing to 44 s.", "Our DFT code, HSE06 single point with band energies (8 atoms, 75 k-points, bands at 2 k-points): 41 s on 16 vCPUs (AMD EPYC).", "Our DFT code, r²SCAN DFPT permittivity and Born charges with their ground state (8 atoms, 75 k-points): 9.6 min on 4 vCPUs (AMD EPYC 9R45).", "Our DFT code, r²SCAN DFPT Γ-point phonons with their ground state (8 atoms, 75 k-points): 12 min on 16 vCPUs (AMD EPYC).", "pydefect, finite-size charge corrections, 36 runs: 2 to 3 s each on 4 vCPUs, summing to 75 s.", "Its runs, timed or not, include those on the perfect crystal, and any on an element, but not those behind its hull of competing phases."]}}